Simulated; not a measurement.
{"step": "AlH3F* → AlH3* + F*", "face": "D0₂₃-ZrAl₃(110)", "about": "Part of a network of reactions for the thermal atomic layer deposition of ZrAl3 on itself. The slab was cut from the crystal at rev-vdW-DF2's lattice (a = 4.007, c = 17.296 Å), and is 8.6 Å thick, with its lowest 57% of atoms held and Al outermost. In rev-vdW-DF2 it had the lowest surface energy of 26 endings of 5 low-index faces that aren't polar, each in its smallest cell, at chemical potentials midway between those of the film's equilibria with its two neighbouring solids. In rev-vdW-DF2's tests of this slab with Cl, CO and an adatom, a finer k-mesh than the energies' moved an energy of adsorption by up to 0.03 eV (1.9%), a wider cell (where the site was the same) by 0.01 eV (0.7%), and more held layers by 0.05 eV (3.6%), where the percentages are of those energies' mean size. The film is taken to be this form of the crystal, though it may grow in another, or be amorphous.", "method": "Plane-wave PAW DFT in our DFT code. rev-vdW-DF2 made the structures and vibrations, from starts that learned potentials proposed, and r²SCAN+rVV10, optB88-vdW and RPBE are single points on those structures. optB88-vdW is close kin to rev-vdW-DF2, so their agreement shows little, and RPBE has no dispersion, so it binds large fragments too weakly. A star marks what is adsorbed. Each fragment is alone in its cell on a clean face, where a film that grows is crowded and rough. Energies are electronic, with no zero-point energy unless they say so. The slab is Al66Zr18, with its lowest 48 atoms held, in a cell of 1.47 nm² by 25 Å, with a dipole correction. Its k-mesh is 2×2 shifted for structures and 3×3 shifted for energies, which are extrapolated from a Gaussian smearing of 0.2 eV. Each energy had a search for lower electronic states. rev-vdW-DF2's also tested for a magnet, and the other methods have spin only where it found one. Wavenumbers are with the slab held still, so by the reduced mass the stretch of a bond to one of its atoms is too low, by up to about half where that atom is much the lighter. Reactants and products are each at their lowest found, and apart, from runs that aren't among those timed here. Atoms count as bonded within 1.22 times the sum of their covalent radii plus 0.1 Å, and hollows of different stacking aren't told apart.", "search": "The learned potential PET-MAD began 18 scans and 40 guesses with the bonds half made, and refined the lowest, which it also tried at 24 other places. Another learned potential climbed from 32 copies of the lowest tops. DFT tried 3 of the lowest paths, and a lower one may exist. Moves between sites and conformers are taken to be faster than the step. One calculator jumped between all these structures, which is the likely cause of any warning on its trajectory's energy.", "known_errors": ["Against 15 barriers of small molecules on Ru, Rh, Ir and NiAl, derived from measurements (three are those of functionals that match molecular beams, one of them RPBE), the mean absolute error was 0.41 eV (46% of the mean size) in rev-vdW-DF2, 0.50 (55%) in r²SCAN+rVV10, 0.35 (39%) in optB88-vdW and 0.16 (18%) in RPBE. On average rev-vdW-DF2 put the 7 from the gas 0.56 eV (77%) too low, the 5 splittings on the surface 0.29 eV (31%) too low and the 3 recombinations 0.28 eV (22%) too high. In rev-vdW-DF2, 29 differences between them of over 0.2 eV (0.87 on average) were 58% off, and 86% had the right sign. So rev-vdW-DF2 missed our pass mark (0.2 eV and 25%, with differences under 50% off and 85% right in sign). RPBE met it. Trends between faces are barely tested. No measured case had a halogen, a precursor or a large ligand, or was on Mo or a silicide.", "In all 26 whole reactions that were checked against tabulated enthalpies (of metal halides, carbonyls and RuO₄), all four methods put the way from the gaseous precursor to the film too far uphill, by a mean 1.6 to 1.9 eV a molecule (47% to 57% of the mean size). Their spread doesn't show this error, and how it's shared among the steps is unknown.", "A random 162 steps were searched again on PET-MAD alone, about three times as hard and from another seed. In rev-vdW-DF2 its top was over 0.1 eV lower (about 14% of a typical barrier) in 24, and that much higher in 11. Only 10 of the lower ones were converged saddles that lead to the products, and those were at most 0.5 eV lower.", "As a test of the program alone, VASP made r²SCAN+rVV10 single points on the same structures for 1099 steps of smaller fragments without spin. Its barriers differed from our DFT code's by a mean 0.004 eV (0.6% of their mean size), and by at most 0.03."], "outcome": "The top is a saddle that was converged on DFT's forces, with a negative curvature along its mode. DFT relaxations from its two sides gave the structures before and after it. Those could stop at 0.05 eV/Å, so either may be a shelf and no true minimum.", "top_above_the_reactants_eV": {"rev-vdW-DF2": 0.19, "r²SCAN+rVV10": 0.2, "optB88-vdW": 0.17, "RPBE": 0.07, "range": "0.13 eV, 83% of their mean size (0.03 eV without RPBE)"}, "reaction_energy_eV": {"rev-vdW-DF2": -0.21, "r²SCAN+rVV10": -0.26, "optB88-vdW": -0.21, "RPBE": -0.29, "range": "0.08 eV, 33% of their mean size (0.05 eV without RPBE)", "signs": "agree"}, "rates": {"about": "By transition-state theory, at kT/h over the highest in free energy of the top and the two sides, with no tunnelling, diffusion or count of equivalent paths. Where two fragments meet, a constant is per site, and is to be multiplied by both coverages. The adsorbate's atoms vibrate harmonically on a rigid slab, with imaginary modes and those under 50 cm⁻¹ raised to that, which understates the entropy of what is loosely bound.", "°C": [200, 300, 400], "forward": {"rev-vdW-DF2_zero_point_change_to_the_top_eV": -0.01, "rev-vdW-DF2_prefactor_over_the_top_at_300_°C_per_s": "7.3e+12", "log10_rate_constant_per_s": {"rev-vdW-DF2": [11.0, 11.4, 11.6], "r²SCAN+rVV10": [10.8, 11.2, 11.5], "optB88-vdW": [11.2, 11.5, 11.7], "RPBE": [12.2, 12.3, 12.4], "range": [1.4, 1.1, 0.9], "range_without_RPBE": [0.4, 0.3, 0.2]}}, "backward": {"rev-vdW-DF2_zero_point_change_to_the_top_eV": 0.0, "rev-vdW-DF2_prefactor_over_the_top_at_300_°C_per_s": "6.3e+12", "log10_rate_constant_per_s": {"rev-vdW-DF2": [8.5, 9.3, 9.8], "r²SCAN+rVV10": [7.8, 8.7, 9.3], "optB88-vdW": [8.8, 9.5, 10.0], "RPBE": [8.9, 9.6, 10.1], "range": [1.1, 0.9, 0.8], "range_without_RPBE": [1.0, 0.8, 0.7]}}}, "in_rev-vdW-DF2": {"apart": {"AlH3F*": "Al to 2 Al and 1 Zr; F to 1 Al; H to 1 Al; H to 1 Al and 1 Zr", "AlH3*": "Al to 2 Al and 1 Zr; H to 1 Al (×2)", "F*": "F to 2 Al"}, "along_the_path": {"before": {"eV_against_the_top_on_the_structures_mesh": -0.06, "parting_Al1–F2_Å": 1.98, "bonded": "Al to 4 Al and 1 Zr; F to 1 Al; H to 1 Al (×2)"}, "top": {"eV_against_the_top_on_the_structures_mesh": 0.0, "parting_Al1–F2_Å": 2.51, "bonded": "Al to 3 Al and 1 Zr; F to 1 Al; H to 1 Al (×2)"}, "after": {"eV_against_the_top_on_the_structures_mesh": -0.34, "parting_Al1–F2_Å": 3.88, "bonded": "Al to 2 Al and 1 Zr; F to 2 Al; H to 1 Al (×2)"}}, "at_the_top": {"bonds_to_the_slab_Å": {"Al1–Al(s)": [2.74, 2.76, 3.11], "Al1–Zr(s)": [2.94], "F2–Al(s)": [1.73], "H3–Al(s)": [1.76], "H4–Al(s)": [1.69]}, "own_bonds_Å": {"Al1–H3": 1.79, "Al1–H4": 1.87, "Al1–H5": 1.59}, "bader_charge_e": -1.81, "bader_charges_e": {"Al1": 1.45, "F2": -0.93, "H3": -0.84, "H4": -0.84, "H5": -0.66}, "work_function_eV": {"clean": 4.21, "with_it": 4.71}, "d_band_centre_of_the_bonded_atoms_when_clean_eV": 1.24, "largest_move_of_a_slab_atom_Å": 0.18, "wavenumbers_cm-1": "93i 109 153 164 226 370 469 499 596 651 957 1144 1249 1497 1857", "structure_Å": "Al1 0.00 0.00 1.36; F2 0.27 -2.46 1.77; H3 -1.78 -0.04 1.53; H4 -0.23 1.85 1.45; H5 0.69 0.02 2.79; Zr(s) 0.36 -0.36 -1.54; Al(s) 0.80 -2.75 0.14; Al(s) -2.27 0.09 -0.16; Al(s) -0.22 2.27 -0.18"}}, "run_times": ["a search for a fragment's poses with the learned potential PET-MAD (89 atoms): 285 s on 16 vCPUs (Intel Xeon).", "a search for a step's saddles with the learned potential PET-MAD (89 atoms): 454 s on 16 vCPUs (AMD EPYC).", "rev-vdW-DF2 search for a saddle and its ends in our DFT code, with the learned potential PET-MAD choosing the steps, 2 runs (89 atoms): 286 to 379 s each on 16 vCPUs (AMD EPYC).", "rev-vdW-DF2 relaxation of a slab in our DFT code (84 atoms): 34 s on 16 vCPUs (Intel Xeon).", "rev-vdW-DF2 single point on a slab in our DFT code, with a search for lower electronic states, 3 runs (84 to 89 atoms): 63 to 272 s each on 16 vCPUs (AMD EPYC, Intel Xeon).", "r²SCAN+rVV10 single point on a slab in our DFT code, with a search for lower electronic states, 2 runs (84 to 89 atoms): 99 to 192 s each on 16 vCPUs (AMD EPYC, Intel Xeon).", "optB88-vdW single point on a slab in our DFT code, with a search for lower electronic states, 2 runs (84 to 89 atoms): 56 to 79 s each on 16 vCPUs (AMD EPYC, Intel Xeon).", "RPBE single point on a slab in our DFT code, with a search for lower electronic states, 2 runs (84 to 89 atoms): 31 to 71 s each on 16 vCPUs (AMD EPYC, Intel Xeon).", "searches for saddles and their ends with a learned potential, and not DFT (89 atoms): 6 s on one shared H100.", "rev-vdW-DF2 force constants of an adsorbate by finite differences in our DFT code (89 atoms): 625 s on 16 vCPUs (Intel Xeon)."]}